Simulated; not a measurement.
{"formula": "RbGdO2", "space_group": "R-3m", "property": "infrared spectrum", "method": {"name": "r²SCAN, from the harmonic vibrations at Γ and the Born charges, with those charges from Berry phases, and with the electronic permittivity in HSE06", "program": "dft", "known_error": "In our tests of r²SCAN on 200 measured infrared and Raman lines of 41 crystals, half of the frequencies were within 1.6% and nine in ten within 7%, soft ones worst, but no intensity was compared with a measurement; none of those tests was on a magnet."}, "notes": ["By symmetry, the optical modes are A1g + Eg, seen in Raman spectra alone; and 2A2u + 2Eu, seen in infrared spectra alone.", "Only a few kinds of bond are examined in naming a mode's motion, so it may also stretch others.", "The magnetic order has less symmetry than the atoms, and the modes are averaged over its domains, so any splitting that it causes is left out.", "The lines are at their harmonic, transverse frequencies. Stability away from Γ wasn't calculated. Intensities are areas, averaged over directions and for a mole of the formula as it's written. A relative one has the largest as 100, and is null where symmetry forbids the line. Brackets give the direction of the field that is absorbed. Only the main shares of the kinetic energy are given.", "The remaining notes are on the crystal's structure and ground state.", "The gap in r²SCAN is typically 20 to 30% too narrow, by our tests.", "r²SCAN can choose the wrong magnetic order, or give one to a crystal that really has none."], "caution": "Some of these results are doubtful; see the notes after them.", "structure": {"cell": {"a": 3.542, "c": 19.568}, "sites": [["Rb", "3a", 0, 0, 0], ["Gd", "3b", 0, 0, 0.5], ["O", "6c", 0, 0, 0.2261]], "relaxed_in": "r²SCAN", "starting_structure": "a measured one from the Crystallography Open Database"}, "values": {"infrared_active_lines": 4, "strongest_line_cm-1": 216, "its_intensity_km_per_mol": 2031, "total_intensity_km_per_mol": 2626, "highest_polar_longitudinal_frequency_cm-1": 501, "lines": [{"frequency_cm-1": 68, "symmetry": "Eu (⊥ c)", "relative_intensity": 0, "raman_active": false, "kinetic_energy": "Rb 68%, Gd 30%"}, {"frequency_cm-1": 141, "symmetry": "A2u (∥ c)", "relative_intensity": 5, "raman_active": false, "kinetic_energy": "Rb 68%, Gd 20%"}, {"frequency_cm-1": 216, "symmetry": "Eu (⊥ c)", "relative_intensity": 100, "raman_active": false, "kinetic_energy": "O 86%", "motion": "stretches Gd–O"}, {"frequency_cm-1": 319, "symmetry": "A2u (∥ c)", "relative_intensity": 24, "raman_active": false, "kinetic_energy": "O 76%, Gd 22%"}, {"frequency_cm-1": 336, "symmetry": "Eg", "relative_intensity": null, "raman_active": true, "kinetic_energy": "O 100%", "motion": "stretches Gd–O"}, {"frequency_cm-1": 463, "symmetry": "A1g", "relative_intensity": null, "raman_active": true, "kinetic_energy": "O 100%"}]}, "ground_state": {"method": "r²SCAN", "program": "dft", "energy_above_hull_meV_per_atom": 0, "magnetic_order": "antiferromagnetic"}, "notes_on_the_results": {"notes": ["Those differ slightly, which adds to the error of any difference between the runs, and can by itself fail a check.", "The field's k-mesh was a little too coarse. So HSE06's response is corrected by half of the change that PBEsol shows from that mesh to a converged one, since HSE06's electronic permittivity changed by about that share in our tests. Uncorrected, the mean electronic permittivity is 3.38. In our tests HSE06's electronic permittivity was 5% below the measured one in MnO, and 7 to 25% below PBEsol+U's in four oxides.", "The Born charges, as means over directions and each element's atoms, are 1.27 for Rb, 3.71 for Gd and −2.49 for O. A line's dipole needn't follow from the mean Born charges, since their principal values run from 1.07 to 1.67 for Rb and from 2.47 to 4.33 for Gd."]}, "run_times": {"this_property": ["r²SCAN finite-difference Γ-point phonons with their ground state (8 atoms, 80 k-points, spin-polarised): 69 s on 16 vCPUs (AMD EPYC).", "r²SCAN single point with Berry-phase polarisation, 5 runs (8 atoms, 196 k-points, spin-polarised): 16 to 33 s each on 4 vCPUs (AMD EPYC), summing to 2.4 min.", "r²SCAN single point with Berry-phase polarisation, 4 runs (8 atoms, 196 k-points, spin-polarised): 15 to 21 s each on 16 vCPUs (AMD EPYC), summing to 71 s.", "HSE06 single point (8 atoms, 16 k-points, spin-polarised): 11 s on 16 vCPUs (AMD EPYC).", "HSE06 DFPT permittivity and Born charges with their ground state (8 atoms, 16 k-points, spin-polarised): 6.8 min on 16 vCPUs (AMD EPYC).", "PBEsol single point, 2 runs (8 atoms, spin-polarised): 7 s (80 k-points) and 20 s (270 k-points) on 4 vCPUs (AMD EPYC).", "PBEsol single point with band energies (8 atoms, 270 k-points, bands at 143 k-points, spin-polarised): 10 s on 16 vCPUs (AMD EPYC).", "PBEsol single point with band energies (8 atoms, 270 k-points, bands at 39 k-points, spin-polarised): 17 s on 4 vCPUs (AMD EPYC).", "PBEsol DFPT permittivity and Born charges with their ground state (8 atoms, 16 k-points, spin-polarised): 45 s on 4 vCPUs (AMD EPYC).", "PBEsol DFPT permittivity and Born charges with their ground state (8 atoms, 80 k-points, further k-points of its own for the field's response, spin-polarised): 17 s on 16 vCPUs (AMD EPYC).", "Together these used 2.9 vCPU-hours."]}}